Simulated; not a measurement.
{"reaction": "BMe2(nPr) → BMe2 + nPr", "what": "Loss of nPr from dimethyl(propyl)borane as a radical, in the gas", "ligands": {"Me": "methyl", "nPr": "propyl"}, "about": "Each species is calculated as one uncharged molecule in vacuum, in its lowest form found, whatever its form in a real solid, liquid or vapour. Molecules are chosen to fill series, and some have never been made.", "series": ["Loss of nPr from MMe2(nPr) as a radical, in the gas", "Loss of X from BMe2X as a radical, in the gas", "Loss of nPr from B(nPr)Z2 as a radical, in the gas"], "method": {"program": "The DFT code, in Gaussian basis sets, with all electrons and scalar relativity (X2C).", "structures": "Shapes, conformers and spins were searched with the learned potential OrbMol-v2. The lowest few of each spin were then relaxed in PBE0-D3(BJ), which also gave the harmonic vibrations. That used x2c-TZVPPall on C and H, and the energies' basis on other atoms.", "energies": "Single points on those structures, each with a search for lower electronic states, in x2c-TZVPPall (quadruple zeta from K on) with added diffuse functions, and with no counterpoise correction. Open shells are unrestricted, and so is a singlet where that lowers it. Each species has the spin that is lowest in ωB97M-V, which is the main method. ωB97M(2) is a double hybrid.", "CCSD(T)": "On restricted Hartree–Fock orbitals, in x2c-TZVPPall, plus MP2's change on going to x2c-QZVPPall with added diffuse functions. Hf to Hg instead have cc-pwCVTZ-PP and cc-pwCVQZ-PP, with core potentials. The valence is correlated, with any shells just under it, and the rest is frozen. It isn't extrapolated to a complete basis.", "thermal_terms": "An ideal gas at 1 bar, of rigid rotors with PBE0-D3(BJ)'s unscaled harmonic vibrations. The entropy of modes under about 100 cm⁻¹ is damped by Grimme's formula. Only one conformer counts, so entropies and free energies of floppy molecules are rough. All the methods share these terms, and the spin–orbit shift.", "charges_and_bond_orders": "Intrinsic charges and spin populations come from the DFT code's own form of intrinsic atomic orbitals, and bond orders are Wiberg–Mayer indices in similar orbitals.", "spin_orbit_coupling": "Only degenerate radicals' first-order lowering is counted, from their PBE0 orbitals, or for a free atom from the DFT code's built-in PBE atom."}, "check_against_measurements": "This reaction counts as unchecked, as the check had too few cases like it. On 36 measured main-group bond enthalpies (nearly all to H, halogens or alkyls, and none of them to Ga or In), ωB97M-V is off by a mean of 10 kJ/mol (3.1%), and passes the marks that were set beforehand.", "check_of_the_search": "Of 139 random reactions that were searched again, with 2.5 times the effort and other random starts, 0 of 263 species and 2 of 32 saddles came out over 4 kJ/mol lower. The largest fall in a barrier was 41 kJ/mol (13%). The reaction enthalpies moved by a mean of 0.1 kJ/mol (0.04%). That leaves out 1 whose repeat hadn't ended.", "products_less_reactants": {"enthalpy_at_298_K_kJ_per_mol": {"ωB97M-V": 425.6, "PBE0-D3(BJ)": 404.3, "r²SCAN-D4": 383.8, "ωB97M(2)": 425.4, "CCSD(T)": 418.5}, "agreement": "The 5 values agree on its sign. They span 42 kJ/mol, or 10% of ωB97M-V's.", "its_parts_kJ_per_mol": {"ωB97M-V electronic energy": 443.1, "spin–orbit shift": 0.0, "PBE0-D3(BJ) zero-point energy": -21.8, "heating to 298 K": 4.3}, "PBE0-D3(BJ)_entropy_at_298_K_J_per_mol_K": 190, "ωB97M-V_Gibbs_energy_at_1_bar_kJ_per_mol": {"298 K": 369, "500 K": 329, "700 K": 289}, "D3(BJ)_dispersion's_part_of_PBE0's_value_kJ_per_mol": 9.8}, "the_broken_bond_in_PBE0-D3(BJ)": {"ligand": "nPr", "distances_Å": {"B–C": 1.571}, "bond_order": 1.01, "relaxed_force_constant_N_per_m": 360, "ligand's_intrinsic_charge_e": -0.13, "ligand's_Bader_charge_e": -0.66, "electronic_energy_to_part_the_unrelaxed_fragments_kJ_per_mol": 470, "their_relaxation_afterwards_kJ_per_mol": {"the rest": -7, "the ligand": -42}}, "ceilings_on_the_rate": {"method": "A rough ceiling, as no path was searched: the equilibrium constant, times the rate at which the two products would rejoin if every collision of hard spheres 5 Å across did so, and at most kT/h. A barrier to rejoining, a change of spin or the need to line up makes the real rate lower, perhaps by powers of ten. It's the forward rate alone, in the high-pressure limit, so a small molecule at a reactor's pressure can be far slower, and a surface far faster. The rates aren't checked against measurements, and an error of 10 kJ/mol changes one 8-fold at 300 °C. The methods share their entropies, whose error can be tenfold too, and isn't in the spread.", "200 °C": {"log10_of_the_rate_per_s": {"ωB97M-V": -27.0, "PBE0-D3(BJ)": -24.7, "r²SCAN-D4": -22.4, "ωB97M(2)": -27.0, "CCSD(T)": -26.2}, "spread_across_methods_in_powers_of_ten": 4.6, "in_ωB97M-V": {"set_by": "the products' parting", "ΔH_kJ_per_mol": 426, "log10_of_the_prefactor_of_exp(−ΔH/RT)_per_s": 20.0}}, "300 °C": {"log10_of_the_rate_per_s": {"ωB97M-V": -18.8, "PBE0-D3(BJ)": -16.8, "r²SCAN-D4": -15.0, "ωB97M(2)": -18.8, "CCSD(T)": -18.1}, "spread_across_methods_in_powers_of_ten": 3.8, "in_ωB97M-V": {"set_by": "the products' parting", "ΔH_kJ_per_mol": 426, "log10_of_the_prefactor_of_exp(−ΔH/RT)_per_s": 20.0}}, "400 °C": {"log10_of_the_rate_per_s": {"ωB97M-V": -13.0, "PBE0-D3(BJ)": -11.4, "r²SCAN-D4": -9.8, "ωB97M(2)": -13.0, "CCSD(T)": -12.5}, "spread_across_methods_in_powers_of_ten": 3.2, "in_ωB97M-V": {"set_by": "the products' parting", "ΔH_kJ_per_mol": 425, "log10_of_the_prefactor_of_exp(−ΔH/RT)_per_s": 20.0}}}, "species": [{"species": "BMe2(nPr)", "name": "dimethyl(propyl)borane", "formula": "C5H13B", "spin": "singlet", "starts_relaxed": {"by the learned potential": 32, "by DFT, until clearly higher": 3}, "in_PBE0-D3(BJ)": {"bonds_to_the_centre": [{"ligand": "Me", "count": 2, "distances_Å": {"B–C": 1.568}, "bond_order": 1.03, "relaxed_force_constant_N_per_m": 363, "ligand's_intrinsic_charge_e": -0.13}, {"ligand": "nPr", "count": 1, "distances_Å": {"B–C": 1.571}, "bond_order": 1.01, "relaxed_force_constant_N_per_m": 360, "ligand's_intrinsic_charge_e": -0.13}], "angles_degrees": {"C–B–C": [119, 120, 121]}, "centre's_charge_e": {"intrinsic": 0.4, "Bader": 2.0}, "dipole_moment_D": 0.07, "highest_filled_level_eV": -8.09, "orbital_gap_eV": 7.87, "zero_point_energy_kJ_per_mol": 446.7, "entropy_at_298_K_J_per_mol_K": 389, "strongest_harmonic_infrared_bands_[cm⁻¹,km/mol]": [[1319, 84], [1328, 106], [3035, 64], [3111, 85], [3125, 54]], "atoms_Å": "B 0.000 0.000 0.000; C -0.737 -0.229 1.365; H -0.106 -0.112 2.247; H -1.531 0.528 1.435; H -1.256 -1.190 1.416; C 1.424 0.656 -0.015; H 2.136 -0.110 0.326; H 1.517 1.471 0.708; H 1.766 1.001 -0.992; C -2.535 -1.420 -2.749; C -1.976 -1.172 -1.358; C -0.673 -0.386 -1.366; H -3.466 -1.989 -2.718; H -2.738 -0.476 -3.263; H -1.824 -1.978 -3.363; H -2.721 -0.642 -0.756; H -1.820 -2.132 -0.854; H -0.820 0.570 -1.896; H 0.076 -0.897 -1.988"}}, {"species": "BMe2", "name": "dimethylboron", "formula": "C2H6B", "spin": "doublet", "⟨S²⟩_in_ωB97M-V": 0.751, "starts_relaxed": {"by the learned potential": 16, "by DFT, until clearly higher": 1}, "in_PBE0-D3(BJ)": {"bonds_to_the_centre": [{"ligand": "Me", "count": 2, "distances_Å": {"B–C": 1.544}, "bond_order": 1.09, "relaxed_force_constant_N_per_m": 382, "ligand's_intrinsic_charge_e": -0.12}], "angles_degrees": {"C–B–C": [129]}, "centre's_charge_e": {"intrinsic": 0.25, "Bader": 1.37}, "centre's_intrinsic_spin_population": 0.91, "dipole_moment_D": 1.06, "highest_filled_level_eV": -4.94, "orbital_gap_eV": 4.09, "zero_point_energy_kJ_per_mol": 193.3, "entropy_at_298_K_J_per_mol_K": 291, "strongest_harmonic_infrared_bands_[cm⁻¹,km/mol]": [[1009, 20], [1174, 29], [1328, 125], [1450, 16], [3056, 39]], "atoms_Å": "B 0.000 0.000 0.000; C -0.591 -1.391 -0.316; H -1.678 -1.278 -0.183; H -0.285 -2.186 0.365; H -0.435 -1.714 -1.353; C 0.295 1.178 -0.953; H -0.325 1.179 -1.859; H 1.333 1.023 -1.287; H 0.269 2.165 -0.491"}}, {"species": "nPr", "name": "propyl radical", "formula": "C3H7", "smiles": "[CH2]CC", "spin": "doublet", "⟨S²⟩_in_ωB97M-V": 0.753}], "run_times": ["search over shapes, conformers and spins, with the learned potential OrbMol-v2, 3 runs (9 to 19 atoms): 22 to 67 s each on 4 vCPUs (AMD EPYC).", "PBE0-D3(BJ) relaxations and vibrations, in the DFT code (19 atoms): 67 s on 8 vCPUs (AMD EPYC).", "single points in four functionals, with PBE0's charges and bond orders, in the DFT code (19 atoms): 91 s on 8 vCPUs (Intel Xeon).", "PBE0-D3(BJ) relaxations and vibrations, in the DFT code, 2 runs (9 to 10 atoms): 15 to 55 s each on 4 vCPUs (AMD EPYC).", "single points in four functionals, with PBE0's charges and bond orders, in the DFT code, 2 runs (9 to 10 atoms): 35 to 56 s each on 4 vCPUs (AMD EPYC).", "CCSD(T) in a triple-zeta basis, and MP2 in a quadruple-zeta one, in the DFT code (19 atoms): 117 s on 16 vCPUs (AMD EPYC).", "CCSD(T) in a triple-zeta basis, and MP2 in a quadruple-zeta one, in the DFT code, 2 runs (9 to 10 atoms): 22 to 32 s each on 8 vCPUs (AMD EPYC).", "PBE0-D3(BJ) single points of the two unrelaxed fragments, in the DFT code (9 atoms): 6 s on 4 vCPUs (AMD EPYC)."]}